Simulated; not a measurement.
{"formula": "LaBi2O4Se", "space_group": "P4/mmm", "property": "electric field gradients and quadrupole couplings", "method": {"name": "r²SCAN", "program": "dft", "known_error": "In our tests on 74 crystals, none a known magnet or with a U, 83 quadrupole couplings lay typically 10% from the measured ones, but small ones can be far off, and in four salts with nearly degenerate d orbitals Fe's Mössbauer splittings were mostly 1.6 to 3 times too large."}, "notes": ["The gradients are for atoms at rest. Vzz is the tensor's principal value of largest size. A coupling is the size of eQVzz/h, for the isotope's tabulated quadrupole moment Q (Stone, IAEA, INDC(NDS)-0833, 2021, and for Bi arXiv:2503.19488). The gradients are calculated with harder PAW data than usual, which can change the gradients at elements other than Bi by about a tenth.", "Spin–orbit coupling is left out, which can move the gradients at and beside Bi. In our tests it moved some heavy elements' by next to nothing, and Bi's in Bi₂Se₃ by over half.", "The gradients are those of the magnetic state, whose order, uneven filling of the orbitals or slight distortion can give a site a gradient or an asymmetry that the structure's symmetry forbids. Where it makes a site's atoms differ, the largest is given. An NQR line leaves out the hyperfine field of that order, which would split it.", "The remaining notes are on the crystal's structure and ground state.", "Without a U, r²SCAN can turn an insulating oxide or halide with moments into a metal.", "r²SCAN can give a metal moments that are too large, or that the real one lacks, and can choose the wrong order."], "caution": "Some of these results are doubtful; see the notes after them.", "structure": {"cell": {"a": 3.936, "c": 9.496}, "sites": [["La", "1a", 0, 0, 0], ["Bi", "2h", 0.5, 0.5, 0.2751], ["O", "4i", 0, 0.5, 0.1607], ["Se", "1b", 0, 0, 0.5]], "relaxed_in": "r²SCAN", "starting_structure": "a calculated one from the Alexandria database"}, "values": {"sites": {"La": {"Vzz_1e21_V_per_m2": -13.9, "asymmetry": 0.0, "isotope": "139La", "quadrupole_coupling_size_MHz": 69.1, "highest_NQR_line_MHz": 14.8}, "Bi": {"Vzz_1e21_V_per_m2": -18.8, "asymmetry": 0.0, "Vzz_axis": "along c", "isotope": "209Bi", "quadrupole_coupling_size_MHz": 191, "highest_NQR_line_MHz": 31.9}, "O": {"Vzz_1e21_V_per_m2": 7.82, "asymmetry": 0.97, "isotope": "17O", "quadrupole_coupling_size_MHz": 4.84, "highest_NQR_line_MHz": 1.29}, "Se": {"Vzz_1e21_V_per_m2": -31.8, "asymmetry": 0.0}}}, "ground_state": {"method": "r²SCAN", "program": "dft", "energy_above_hull_meV_per_atom": 80, "magnetic_order": "ferromagnetic", "kind_of_order_is_decided_in_this_method": false}, "notes_on_the_results": {"notes": ["By Löwdin's projections, Bi's p orbital along the axis of Vzz holds 0.68 electrons, and the two across it 0.55 each on average. These counts move charge from anions to cations, so they compare only between sites with like neighbours, and to about 0.03 electron. In our tests an imbalance of under 0.2 electron followed the gradient poorly.", "At La, O and Se, a coarser mesh of k-points may change the gradient by up to a quarter, or by 0.04 × 10²¹ V/m² where it is small.", "Where the asymmetry is near 1, Vzz's sign and axis say little.", "The remaining notes are on the crystal's structure and ground state.", "The magnetic order is undecided, since the lowest states are too close to rank with confidence."]}, "run_times": {"this_property": ["r²SCAN single point with electric field gradients, 2 runs (8 atoms, spin-polarised, 800 eV cutoff): 55 s (1,280 k-points) and 84 s (2,700 k-points) on 16 vCPUs (AMD EPYC).", "r²SCAN single point (8 atoms, 648 k-points, spin-polarised): 32 s on 4 vCPUs (AMD EPYC).", "Together these used 39 vCPU-minutes."]}}